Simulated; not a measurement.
{"formula": "BaTiO3", "space_group": "R3m", "property": "thermal expansion", "method": {"name": "the quasi-harmonic approximation to first order (Grüneisen's relation), by finite displacements in r²SCAN", "program": "The DFT code for the forces and stresses, with our own scripts for the phonons and their sums", "known_error": "In our test of r²SCAN on 31 insulators without moments, mostly simple and all bonded in three dimensions, the mean coefficient near 300 K was typically 9% from the measured one, and nine in ten were within 20%, while the seven whose axes were compared, all uniaxial, were typically 1 × 10⁻⁶/K off along an axis and 4 at worst, which a crystal that expands more may exceed."}, "notes": ["The phonons are frozen waves at 4 special wavevectors, in supercells of up to 20 atoms, with the crystal pulled and pushed by up to 0.8%.", "The modes and the stiffness are kept as at 0 K, so above 300 K a real crystal's coefficient usually rises further than these do.", "The full quasi-harmonic approximation, which lets the crystal soften as it swells, tends to overshoot in insulators. Here the full approximation takes each frequency as a straight line in the strain. In our test on seven cubic crystals, a fifth to a third of its rise over the first-order value came from that simplification.", "The listed modes are at the volume of 0 K, and their Grüneisen parameters are for pressure from all sides. A single mode's is less sure than a group's, above all at a low frequency.", "Left out are defects, melting and other changes of phase, and any anharmonicity beyond the modes' shift with strain.", "A mean coefficient is over the directions, and at one temperature unless a range is named. The bulk moduli are Reuss's bound. Those at 0 and 300 K are the static lattice's at those temperatures' volumes, so they have only the softening that comes from swelling. The modes are grouped by frequency, and their Grüneisen parameters are weighted by heat capacity. Those, the thermal pressures and any compliances are at the volume of 0 K with zero-point motion, and the mean coefficient is the thermal pressure over three times the modulus there.", "Wavevectors q are in the reciprocal axes of the conventional cell.", "The remaining notes are on the crystal's structure and ground state.", "The gap in r²SCAN is typically 20 to 30% too narrow, by our tests."], "structure": {"cell": {"a": 5.68, "c": 6.994}, "sites": [["Ba", "3a", 0, 0, 0], ["Ti", "3a", 0, 0, 0.4865], ["O", "9b", 0.1635, 0.8365, 0.3496]], "relaxed_in": "r²SCAN", "starting_structure": "a measured one from the Crystallography Open Database"}, "values": {"mean_linear_expansion_at_300_K_1e-6_per_K": 9.9, "expansion_by_axis_at_300_K_1e-6_per_K": {"a": 10.1, "b": 10.1, "c": 9.5}, "thermal_pressure_by_axis_at_300_K_MPa_per_K": {"a": 3.6, "b": 3.6, "c": 2.9}, "compliances_at_0_K_per_TPa": {"S11 + S12": 3.14, "S13": -0.42, "S33": 4.32}, "mean_linear_expansion_by_temperature_1e-6_per_K": {"100 K": 6.4, "200 K": 9.2, "300 K": 9.9, "400 K": 10.2, "500 K": 10.3, "700 K": 10.4, "1000 K": 10.5, "1300 K": 10.5}, "mean_linear_expansion_from_300_to_1000_K_1e-6_per_K": 10.3, "fully_quasi_harmonic_expansion_at_300_K_1e-6_per_K": 10.8, "mean_gruneisen_parameter_at_300_K": 1.31, "mean_frequency_by_third_of_the_modes_cm-1": {"lowest": 142, "middle": 292, "highest": 528}, "gruneisen_parameter_by_third_of_the_modes": {"lowest": 2.4, "middle": 1.0, "highest": 0.1}, "part_of_mean_expansion_by_third_of_the_modes_1e-6_per_K": {"lowest": 7.2, "middle": 2.6, "highest": 0.1}, "thermal_pressure_at_300_K_MPa_per_K": 3.3, "zero_point_swelling_percent_of_volume": 0.39, "volume_at_300_K_Å3_per_atom": 13.16, "density_at_300_K_g_per_cm3": 5.89, "static_bulk_modulus_GPa": 115, "bulk_modulus_at_0_K_GPa": 112, "bulk_modulus_at_300_K_GPa": 108, "heat_capacity_at_constant_pressure_at_300_K_J_per_K_mol_atoms": 20.3, "specific_heat_at_300_K_J_per_g_K": 0.435, "calculated_wavevectors": [{"at": "q = (1/4, 1/4, 0)", "percent_of_zone": 25.0, "modes_as_cm-1_and_gruneisen_parameter": [[81, 2.6], [96, 1.6], [121, 1.6], [186, 2.77], [195, 1.34], [218, 2.53], [277, 0.73], [293, -2.75], [320, 1.03], [352, 0.52], [359, 0.28], [444, 0.9], [475, -0.07], [565, -0.98], [730, 0.12]]}, {"at": "q = (0, 1/4, 1/2)", "percent_of_zone": 25.0, "modes_as_cm-1_and_gruneisen_parameter": [[68, 5.9], [95, 1.8], [121, 1.6], [187, 3.49], [194, 0.33], [230, 2.14], [266, 1.41], [294, -3.11], [313, 1.21], [344, 0.0], [359, 0.82], [461, 0.52], [500, -0.01], [519, -0.67], [727, 0.16]]}, {"at": "q = (1/4, 1/2, 1/2)", "percent_of_zone": 25.0, "modes_as_cm-1_and_gruneisen_parameter": [[103, 2.7], [111, 1.9], [119, 1.9], [194, 3.68], [222, 2.38], [232, 1.79], [248, 2.15], [295, 1.59], [336, 1.52], [391, 0.72], [406, 0.62], [447, 0.66], [522, -1.28], [553, -0.86], [756, 0.21]]}, {"at": "q = (1/4, 0, 1)", "percent_of_zone": 25.0, "modes_as_cm-1_and_gruneisen_parameter": [[101, 2.8], [117, 1.3], [119, 2.0], [188, 3.31], [217, 3.02], [233, 1.5], [257, 2.79], [280, 0.98], [333, 1.94], [400, 0.56], [401, 0.83], [454, 0.58], [500, -1.02], [560, -0.98], [756, 0.21]]}]}, "measured": ["The measured bulk modulus is 124 GPa, with its pressure derivative fixed at 4, at 175 K, by neutron diffraction under pressure, on a powder (Bull et al., 2021).", "Measured on BaTiO3 (tetragonal perovskite, P4mm): Grüneisen parameter 1 (293 K).", "Measured: bulk modulus 124 GPa (rhombohedral perovskite, 175 K, high-pressure neutron powder diffraction).", "Measured on BaTiO3 (tetragonal, P4mm): density 6.01 g/cm³ (single crystal).", "Measured on BaTiO3 (perovskite, P4mm): density 6.02 g/cm³.", "Measured on BaTiO3 (phase not stated): density 6.02 g/cm³ (with 0.45 wt% Fe2O3).", "Measured on BaTiO3 (tetragonal, P4mm): heat capacity 20.5 J/(K·mol of atoms).", "Measured on BaTiO3 (P4mm): heat capacity 102.5 J/(mol K) (298 K).", "Measured on BaTiO3 (tetragonal, P4mm): heat capacity 102 J/(mol K).", "Measured on BaTiO3 (P4mm): linear thermal expansion coefficient 9.6 10⁻⁶/K (unstrained bulk).", "Measured on BaTiO3 (tetragonal, P4mm): linear thermal expansion coefficient 15.7 10⁻⁶/K (single crystal, in the basal plane, 293 K).", "Measured on BaTiO3 (P4mm): linear thermal expansion coefficient 6.4 10⁻⁶/K (along c).", "Measured on BaTiO3 (P4mm): linear thermal expansion coefficient 6 10⁻⁶/K (273 to 323 K).", "Measured on BaTiO3 (P4mm): linear thermal expansion coefficient 15.7 10⁻⁶/K (single crystal, in the basal plane, 277 to 293 K).", "Measured on BaTiO3 (P4mm): linear thermal expansion coefficient 6.2 10⁻⁶/K (single crystal, along c, 277 to 293 K).", "Measured on BaTiO3 (perovskite, P4mm): linear thermal expansion coefficient 10 10⁻⁶/K (300 to 700 K).", "Measured: volume 12.83 Å³/atom (diffraction).", "Measured: volume 12.85 Å³/atom (diffraction)."], "ground_state": {"method": "r²SCAN", "program": "dft", "energy_above_hull_meV_per_atom": 0, "magnetic_order": "none"}, "notes_on_the_results": {"notes": ["As a check, a set that samples the zone more coarsely (3 special wavevectors, in supercells of up to 10 atoms) gives a mean coefficient of 9.2 × 10⁻⁶/K and a mean Grüneisen parameter of 1.22. Along an axis the two sets' coefficients differ by up to 0.8 × 10⁻⁶/K. Both sets were chosen by the learned potentials PET-OMAD and PET-MAD, which give 8.5 and 8.2 × 10⁻⁶/K for the mean coefficient, on structures that the potentials relaxed and DFT didn't.", "In the coarser set of wavevectors, the Grüneisen parameters of the groups of modes differ by up to 0.66, and their mean frequencies by up to 3%.", "Modes with a negative Grüneisen parameter cancel 12% of what the rest adds to the mean coefficient. In the coarser set that share is 21%.", "In DFT the crystal has no imaginary mode at the wavevectors that were calculated for these numbers, near the volume that zero-point motion gives it. It is stable throughout the zone in the learned potentials PET-OMAD, PET-MAD and PET-OMat, on structures that the potentials relaxed and DFT didn't.", "A separate calculation of its harmonic spectrum, by frozen waves, found no imaginary mode at its own wavevectors."]}, "run_times": {"this_property": ["The learned potential PET-OMAD, relaxation, and quasi-harmonic phonons in supercells (5-atom unit cell): 71 s on 4 vCPUs (Intel Xeon).", "The learned potential PET-MAD, relaxation, and quasi-harmonic phonons in supercells (5-atom unit cell): 1.9 min on 4 vCPUs (Intel Xeon).", "The learned potential PET-OMat, relaxation, and quasi-harmonic phonons in supercells (5-atom unit cell): 69 s on 4 vCPUs (Intel Xeon).", "r²SCAN single point, 104 runs: from 5 s (5 atoms, 500 k-points) to 19 s (10 atoms, 128 k-points) on 4 vCPUs (AMD EPYC), summing to 25 min.", "r²SCAN single point, 136 runs (20 atoms, 60 k-points): 8 to 16 s each on 16 vCPUs (AMD EPYC), summing to 27 min.", "Together these used 9.1 vCPU-hours."]}}